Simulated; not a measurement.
{"formula": "NiTiO3", "space_group": "P1", "property": "effective masses", "method": {"name": "r²SCAN+U without spin–orbit coupling or phonons, as the bare bands' conductivity masses, averaged over each edge's carriers at 300 K", "program": "The DFT code and BoltzTraP2 26.3.1"}, "notes": ["A carrier's mass is the harmonic mean over directions.", "The distance to the next band is the least at one k-point, among the states within 0.1 eV of the edge.", "A density-of-states mass is that of one band with both spins which would hold as many carriers.", "The moments are held in their order, which a real crystal may have lost at 300 K. Another order, even of nearly the same energy, can halve or double a heavy mass.", "Values are capped at 50 mₑ. A heavier mass is only rough, and the interpolation's noise can make it far too light.", "These masses can depend strongly on the U, and with the same U two codes differed by a quarter in one of our tests. Real carriers in such a crystal may hop as small polarons, which are left out.", "Coordinates of k are in the reciprocal axes of the conventional cell.", "The remaining notes are on the crystal's structure and ground state.", "In our tests on oxides of divalent Mn or Ni, the gap in r²SCAN with a U was mostly too narrow, by up to 1.8 eV.", "r²SCAN+U can choose the wrong magnetic order, or give one to a crystal that really has none."], "caution": "Some of these results are doubtful; see the notes after them.", "values": {"electron_mass_mₑ": 18, "electron_masses_by_direction_mₑ": {"along a": 7.0, "at 5° from the normal to the ac plane": 38, "normal to the ab plane": "over 50"}, "electron_density_of_states_mass_mₑ": 9.8, "effective_density_of_conduction_states_at_300_K_per_cm3": 7.7e+20, "conduction_bottom_at": "zone-boundary point k = (0.5, 0.5, 0)", "distance_to_the_next_conduction_band_of_its_spin_eV": 0.07, "distance_to_the_conduction_bottom_of_the_other_spin_eV": 0.01, "hole_mass_mₑ": 6.8, "hole_masses_by_direction_mₑ": {"along [1−10]": 2.4, "at 4° from [110]": 48, "normal to the ab plane": "over 50"}, "hole_density_of_states_mass_mₑ": 4.9, "effective_density_of_valence_states_at_300_K_per_cm3": 2.7e+20, "valence_top_at": "near k = (0.21, 0.22, 0)", "distance_to_the_next_valence_band_of_its_spin_eV": 0.3, "distance_to_the_valence_top_of_the_other_spin_eV": 0.26}, "structure": {"cell": {"a": 5.04, "b": 5.444, "c": 20.919, "alpha": 85.65, "beta": 89.91, "gamma": 62.5}, "sites": [["Ni", "1a", 0, 0, 0], ["Ni", "1a", 0.0188, 0.9623, 0.8604], ["Ni", "1a", 0.191, 0.6106, 0.5968], ["Ni", "1a", 0.2122, 0.5661, 0.4592], ["Ni", "1a", 0.3965, 0.2034, 0.1997], ["Ni", "1a", 0.4146, 0.1657, 0.0593], ["Ni", "1a", 0.6234, 0.7645, 0.6554], ["Ni", "1a", 0.7966, 0.4018, 0.4004], ["Ni", "1a", 0.8147, 0.3651, 0.2598], ["Ni", "1a", 0.9055, 0.1942, 0.6983], ["Ti", "1a", 0.1027, 0.7888, 0.3014], ["Ti", "1a", 0.1075, 0.782, 0.1593], ["Ti", "1a", 0.3105, 0.38, 0.9002], ["Ti", "1a", 0.3345, 0.3662, 0.7528], ["Ti", "1a", 0.4986, 0.9929, 0.5004], ["Ti", "1a", 0.5057, 0.9813, 0.3589], ["Ti", "1a", 0.6115, 0.7944, 0.7957], ["Ti", "1a", 0.7061, 0.5767, 0.9606], ["Ti", "1a", 0.7044, 0.5901, 0.1019], ["Ti", "1a", 0.9024, 0.1807, 0.5617], ["O", "1a", 0.0526, 0.2762, 0.4831], ["O", "1a", 0.0773, 0.5593, 0.2399], ["O", "1a", 0.0935, 0.1343, 0.3386], ["O", "1a", 0.1156, 0.4339, 0.1178], ["O", "1a", 0.1325, 0.0155, 0.2156], ["O", "1a", 0.1594, 0.2913, 0.9748], ["O", "1a", 0.2546, 0.877, 0.0827], ["O", "1a", 0.2883, 0.142, 0.844], ["O", "1a", 0.297, 0.7292, 0.9398], ["O", "1a", 0.3484, 0.02, 0.724], ["O", "1a", 0.3572, 0.6098, 0.8167], ["O", "1a", 0.3607, 0.8898, 0.5748], ["O", "1a", 0.4428, 0.4907, 0.6824], ["O", "1a", 0.4758, 0.7599, 0.4396], ["O", "1a", 0.4937, 0.338, 0.5383], ["O", "1a", 0.5137, 0.634, 0.3177], ["O", "1a", 0.5298, 0.2162, 0.4151], ["O", "1a", 0.5599, 0.4902, 0.1751], ["O", "1a", 0.653, 0.0771, 0.2822], ["O", "1a", 0.679, 0.3587, 0.0404], ["O", "1a", 0.6953, 0.9346, 0.1385], ["O", "1a", 0.7175, 0.2273, 0.9194], ["O", "1a", 0.7329, 0.8137, 0.0156], ["O", "1a", 0.7525, 0.0766, 0.7812], ["O", "1a", 0.8485, 0.6719, 0.8801], ["O", "1a", 0.8745, 0.9502, 0.637], ["O", "1a", 0.898, 0.5393, 0.7472], ["O", "1a", 0.9112, 0.8371, 0.5161], ["O", "1a", 0.9395, 0.4163, 0.6167], ["O", "1a", 0.958, 0.6897, 0.3746]], "relaxed_in": "r²SCAN+U (U = 2.4 eV on Ni and 1.4 eV on Ti)", "starting_structure": "a calculated one from the Materials Project"}, "ground_state": {"method": "r²SCAN+U", "program": "dft", "energy_above_hull_meV_per_atom": 17, "magnetic_order": "ferrimagnetic", "kind_of_order_is_decided_in_this_method": false}, "notes_on_the_results": {"notes": ["Electrons, whose edge lies at the zone-boundary point k = (0.5, 0.5, 0): 6.97 mₑ along a, 37.8 at 5° from the normal to the ac plane and 92000 normal to the ab plane, with a harmonic mean of 17.6. Their density-of-states mass, that of one band with both spins which would hold as many carriers as all their valleys do, is 9.78 mₑ. At the edge's own wavevector, the next band of its spin lies 0.22 eV higher. Among the states within 0.1 eV of the edge, that vertical distance falls to about 0.07 eV. The other spin's edge lies about 0.01 eV higher.", "Holes, whose edge lies at a point near k = (0.21, 0.22, 0): 2.38 mₑ along [1−10], 48.3 at 4° from [110] and over 100000 normal to the ab plane, with a harmonic mean of 6.81. Their density-of-states mass, that of one band with both spins which would hold as many carriers as all their valleys do, is 4.86 mₑ. At the edge's own wavevector, the next band of its spin lies 0.46 eV lower. Among the states within 0.1 eV of the edge, that vertical distance falls to about 0.30 eV. The other spin's edge lies about 0.26 eV lower.", "The remaining notes are on the crystal's structure and ground state.", "The crystal lies 17 meV per atom above another structure of this formula, a measured one (COD 9007389) in space group R-3.", "The magnetic order is undecided, since the lowest states are too close to rank with confidence. Its opposed Ni moments are equal, as in an antiferromagnet, and it counts as ferrimagnetic only because no symmetry relates their sites."], "on_the_method": {"known_error": "We have no test on magnets or on bands as narrow as its electrons' and holes', whose masses depend strongly on the functional and the U, and whose real carriers often hop as small polarons."}}, "run_times": {"this_property": ["r²SCAN+U single point with band energies, 8 runs (50 atoms, 112 k-points, spin-polarised): from 2.8 min (bands at 2 k-points) to 7.5 min (bands at 160 k-points) on 16 vCPUs (AMD EPYC), summing to 46 min.", "BoltzTraP2, band interpolation and Boltzmann transport (50 atoms, 15 bands, 316 irreducible k-points): 6 s on 4 vCPUs (Intel Xeon).", "Together these used 12 vCPU-hours."]}}